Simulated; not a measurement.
{"material": "amorphous Zn₈₀Si₁₄Sn₆ oxide", "family": "amorphous oxide semiconductors", "design": {"base": "Zn", "second": "Sn", "second_percent": 6, "third": "Si", "third_percent": 14, "fourth": null, "fourth_percent": 0}, "nominal_atomic_percent": {"O": 54.55, "Si": 6.36, "Sn": 2.73, "Zn": 36.36}, "method": "One cell of this glass, which learned potentials quenched from the melt and DFT then relaxed. One cell's values scatter about the glass's. Springs kept the hot anions from pairing. So fast a quench leaves more disorder than a real glass has, and the composition may really crystallise or unmix. VASP then calculated the cells in r²SCAN+rVV10 at one k-point, without spin. A cell counts as relaxed if no force is over 0.15 eV/Å. A learned potential proposes how the ions follow a strain or a field, and directions in which it slides are pinned. That can leave one cell's modulus a fifth too high. The moduli are Voigt's averages, an upper bound. Neighbours are counted within 1.32 times the cation's usual distance to its three nearest anions, and their means are over the cations. The mean bond length averages each kind of bond's median. The formation energy is from the elements' crystals and molecules, whose runs had their own cutoff and k-meshes, with no correction. The electrons' responses are plain r²SCAN's. ε∞ is from our DFT code, by perturbation theory on a 3×3×3 mesh, with the cells as VASP had relaxed them. The ions' part of κ is VASP's, with Born charges from a finite field at one k-point. The spectrum is VASP's, of independent electrons on a 3×3×3 mesh, with the empty bands raised by HSE06's shift. Tauc's line is fitted where α is 30,000 to 200,000 per cm, and no gap is given where it ends well below the cells' lowest transitions. The index is at 633 nm, from our DFT code's ε∞, with that spectrum's dispersion.", "check_against_measurements": {"summary": "Against measurements on dense films and bulk glasses of oxides and oxynitrides, this method's mean error, and its root-mean-square error in a change, were: density 1% low and 5% (45 cases); Young's modulus 18% low and 21% (29 cases); index 1% high and 3% (34 cases); dielectric constant κ 3% low and 37% (76 cases); Tauc gap 13% low and 23% (31 cases, and 1 with no value). Over amorphous materials of all sorts, they were 1% high and 2% for 50 bond lengths, and 1% high and 13% for 53 coordination numbers. No formation energy or thermal conductivity was compared. Those cases had ε∞ from VASP's finite field at one k-point, so the index and κ with our DFT code's ε∞ haven't been compared with measurements.", "properties": {"density": {"bar": "met", "least_change_taken_as_resolved": "12%"}, "Young's modulus": {"bar": "missed, with an error in a change of 21% (23% among films), against a bar of 11% and 64% for predicting no change", "least_change_taken_as_resolved": "26%"}, "refractive index": {"bar": "missed, with an error in a change of 4.1% among films, against a bar of 3.5% and 19% for predicting no change", "least_change_taken_as_resolved": "7%"}, "dielectric constant κ": {"bar": "missed, with an error in a change of 37% (45% among films), against a bar of 15% and 90% for predicting no change", "least_change_taken_as_resolved": "57%"}, "mean bond length": {"bar": "missed, with an error in a change of 2.7% among films, against a bar of 2% and 22% for predicting no change", "least_change_taken_as_resolved": "4%"}, "mean coordination number": {"bar": "missed, with an error in a change of 13% (15% among films), against a bar of 10% and 69% for predicting no change", "least_change_taken_as_resolved": "17%"}}}, "atoms_in_the_cell": {"O": 54, "Si": 6, "Sn": 3, "Zn": 36}, "density_g_per_cm3": 5.253, "youngs_modulus_gpa": 101.36, "mean_coordination": 4.244, "mean_bond_length_angstrom": 1.959, "formation_energy_ev_per_atom": -1.841, "static_dielectric_constant": 10.707, "refractive_index": 1.99, "bulk_modulus_gpa": 108.466, "shear_modulus_gpa": 37.701, "electronic_dielectric_constant": 3.8, "hse06_gap_between_levels_at_gamma_ev": 2.713, "failures": [], "structure_from_the_learned_potential": {"cubic_cell_side_angstrom": 10.615, "positions_angstrom": {"O": [[5.479, 5.8, 2.124], [10.162, 8.78, 7.401], [6.226, 1.855, 7.304], [8.514, 5.621, 3.089], [7.345, 6.147, 7.654], [1.163, 7.87, 9.431], [4.749, 10.08, 5.06], [10.531, 3.902, 3.893], [9.15, 6.516, 5.764], [6.28, 3.5, 9.498], [2.118, 10.256, 7.597], [7.855, 1.233, 9.289], [2.582, 4.971, 8.679], [6.975, 3.788, 4.523], [4.221, 2.36, 4.883], [3.511, 8.231, 2.968], [9.787, 1.38, 3.922], [2.794, 4.745, 2.942], [8.642, 9.038, 3.584], [2.262, 4.716, 5.688], [2.81, 3.124, 10.554], [7.99, 10.389, 1.288], [9.446, 7.562, 0.866], [1.972, 9.996, 4.827], [8.026, 3.097, 1.465], [2.497, 6.439, 0.822], [0.2, 4.817, 0.849], [3.304, 2.454, 7.954], [4.091, 7.408, 5.928], [10.028, 10.33, 9.754], [2.496, 0.329, 10.339], [9.122, 4.207, 6.849], [7.152, 0.608, 3.702], [5.002, 4.814, 6.849], [5.152, 8.74, 0.098], [3.602, 0.582, 2.114], [7.52, 8.866, 9.164], [5.334, 2.955, 1.928], [10.577, 1.83, 0.934], [7.746, 9.833, 6.369], [6.195, 8.949, 2.498], [1.006, 2.197, 5.662], [9.826, 6.388, 8.403], [1.693, 2.017, 3.125], [4.798, 9.849, 7.788], [0.842, 3.001, 8.704], [5.38, 1.066, 9.854], [6.563, 7.212, 4.718], [4.473, 6.757, 8.597], [9.72, 0.879, 6.922], [1.508, 7.059, 6.964], [0.675, 6.978, 3.205], [0.808, 9.658, 1.896], [6.887, 6.022, 10.454]], "Si": [[2.437, 3.378, 8.955], [7.468, 9.902, 2.807], [6.418, 2.001, 8.922], [0.404, 7.541, 8.008], [0.427, 2.337, 4.113], [8.856, 5.783, 7.18]], "Sn": [[3.194, 5.918, 6.937], [1.603, 0.793, 1.474], [8.817, 10.14, 8.167]], "Zn": [[9.45, 4.264, 2.09], [9.373, 7.307, 2.926], [5.921, 0.054, 6.428], [2.924, 6.87, 9.695], [1.323, 5.402, 4.153], [3.604, 0.546, 8.615], [9.814, 9.449, 0.836], [6.571, 10.115, 10.468], [0.849, 0.106, 6.225], [3.335, 9.232, 6.361], [5.73, 3.225, 5.953], [8.366, 7.118, 9.89], [0.623, 6.841, 0.994], [5.467, 8.4, 8.759], [8.162, 8.158, 5.385], [3.655, 6.421, 2.42], [2.143, 4.499, 1.159], [6.643, 5.589, 3.607], [3.481, 0.59, 4.151], [4.218, 9.437, 1.625], [8.678, 0.495, 5.134], [0.084, 3.297, 10.374], [5.9, 5.276, 8.787], [10.323, 2.73, 7.144], [4.036, 3.388, 3.291], [8.844, 4.586, 4.812], [1.24, 9.911, 9.28], [6.072, 7.311, 1.081], [4.314, 1.881, 0.683], [1.603, 8.676, 3.483], [5.889, 6.475, 6.306], [8.713, 1.508, 0.525], [2.802, 2.898, 6.077], [5.039, 8.366, 4.23], [6.478, 4.295, 0.847], [6.952, 2.432, 3.037]]}}, "structure_relaxed_by_dft": {"cubic_cell_side_angstrom": 10.576, "positions_angstrom": {"O": [[5.417, 5.803, 2.146], [10.099, 8.7, 7.435], [6.206, 1.832, 7.28], [8.47, 5.639, 3.076], [7.267, 6.167, 7.613], [1.148, 7.764, 9.448], [4.761, 10.009, 5.008], [10.474, 3.937, 3.922], [9.133, 6.47, 5.78], [6.24, 3.487, 9.475], [2.13, 10.158, 7.573], [7.881, 1.275, 9.233], [2.645, 4.879, 8.706], [6.963, 3.786, 4.516], [4.219, 2.322, 4.874], [3.484, 8.316, 2.806], [9.727, 1.426, 3.886], [2.773, 4.757, 2.979], [8.692, 9.063, 3.632], [2.21, 4.64, 5.716], [2.74, 2.976, 0.005], [8.008, 10.403, 1.3], [9.435, 7.588, 0.891], [1.993, 9.994, 4.812], [8.022, 3.115, 1.449], [2.519, 6.376, 0.825], [0.189, 4.855, 0.851], [3.302, 2.353, 7.976], [3.991, 7.323, 5.796], [10.022, 10.306, 9.722], [2.59, 0.026, 10.381], [9.02, 4.162, 6.892], [7.121, 0.606, 3.712], [4.978, 4.78, 6.8], [5.071, 8.686, 0.057], [3.588, 0.662, 2.076], [7.495, 8.852, 9.189], [5.355, 3.008, 1.97], [10.57, 1.916, 0.826], [7.724, 9.787, 6.371], [6.308, 8.863, 2.432], [0.999, 2.182, 5.639], [9.746, 6.315, 8.437], [1.668, 2.117, 3.079], [4.809, 9.76, 7.725], [0.835, 2.967, 8.661], [5.404, 1.036, 9.842], [6.541, 7.233, 4.686], [4.45, 6.734, 8.504], [9.707, 0.85, 6.889], [1.461, 6.955, 6.98], [0.696, 6.987, 3.207], [0.838, 9.747, 1.914], [6.829, 6.03, 10.425]], "Si": [[2.431, 3.292, 8.962], [7.503, 9.878, 2.812], [6.419, 1.99, 8.892], [0.37, 7.45, 8.027], [0.418, 2.369, 4.098], [8.778, 5.746, 7.193]], "Sn": [[3.168, 5.861, 6.917], [1.618, 0.925, 1.416], [8.782, 10.113, 8.159]], "Zn": [[9.432, 4.272, 2.118], [9.353, 7.311, 2.923], [5.909, 0.047, 6.374], [2.967, 6.796, 9.673], [1.31, 5.423, 4.194], [3.634, 0.447, 8.61], [9.825, 9.469, 0.865], [6.521, 10.024, 10.547], [0.881, 0.122, 6.214], [3.348, 9.158, 6.293], [5.724, 3.196, 5.93], [8.331, 7.116, 9.925], [0.651, 6.849, 0.946], [5.522, 8.338, 8.712], [8.148, 8.118, 5.397], [3.601, 6.446, 2.471], [2.123, 4.449, 1.201], [6.604, 5.587, 3.603], [3.527, 0.564, 4.076], [3.712, 9.42, 1.203], [8.67, 0.483, 5.121], [10.565, 3.439, 10.248], [5.86, 5.247, 8.736], [10.268, 2.717, 7.101], [4.016, 3.401, 3.316], [8.793, 4.595, 4.813], [1.231, 9.804, 9.228], [6.01, 7.327, 1.12], [4.431, 1.899, 0.731], [1.595, 8.694, 3.472], [5.808, 6.482, 6.238], [8.706, 1.533, 0.503], [2.812, 2.832, 6.089], [5.057, 8.392, 4.028], [6.468, 4.333, 0.872], [6.972, 2.429, 3.037]]}}, "run_times": ["r²SCAN response to a field in our DFT code, 4 runs (99 atoms): 25 to 30 s each on one H100."]}